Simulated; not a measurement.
{"formula": "LaSbS3", "space_group": "Pnma", "property": "refractive index and optical absorption", "method": {"name": "r²SCAN by independent particles, moved to HSE06's gap, without excitons, local fields, phonons or spin–orbit coupling", "program": "dft", "known_error": "In our tests on 54 crystals with direct gaps over 1.2 eV, it missed the refractive index measured below the gap by 3% on average, while Abbe numbers were about a quarter too high, and absorption near the edge was often only half the measured."}, "notes": ["If p, d or f levels of Sb form a band edge, spin–orbit coupling mixes them, which can brighten a weak or forbidden transition, though not one that parity forbids, and can shrink the spread between polarisations. r²SCAN misplaces the f levels of La, so the transitions from or to them are unreliable.", "The onsets share the error of HSE06's gap. In our tests on 150 semiconductors to which it gave 1 to 4 eV, HSE06 missed the measured gap by 0.3 eV on average, and was up to about 1 eV too narrow in ionic ones.", "Coordinates of k are in the reciprocal axes of the conventional cell.", "The remaining notes are on the crystal's structure and ground state.", "The gap in r²SCAN is typically 20 to 30% too narrow, by our tests."], "caution": "Some of these results are doubtful; see the notes after them.", "values": {"refractive_index_at_long_wavelengths": 3.15, "electronic_permittivity": 9.94, "refractive_index_at_589_nm": 3.76, "refractive_index_at_589_nm_by_polarisation": {"along a": 3.73, "along b": 3.93, "along c": 3.61}, "birefringence_at_long_wavelengths": 0.274, "birefringence_at_589_nm": 0.317, "abbe_number": null, "onset_of_direct_absorption_at_1_per_μm_eV": 1.82, "onset_above_band_gap_eV": 0.23, "onset_of_direct_absorption_at_10_per_μm_eV": 2.62, "direct_absorption_at_589_nm_per_μm": 2.7, "efficiency_of_an_ideal_solar_cell_0.5_μm_thick_by_direct_absorption_percent": 22.4}, "structure": {"cell": {"a": 7.821, "b": 4.18, "c": 14.53}, "sites": [["La", "4c", 0.0806, 0.25, 0.1468], ["Sb", "4c", 0.3846, 0.25, 0.9238], ["S", "4c", 0.1812, 0.25, 0.7982], ["S", "4c", 0.3257, 0.25, 0.512], ["S", "4c", 0.4689, 0.25, 0.1563]], "relaxed_in": "r²SCAN", "starting_structure": "a calculated one from the Alexandria database"}, "ground_state": {"method": "r²SCAN", "program": "dft", "energy_above_hull_meV_per_atom": 41, "magnetic_order": "none"}, "notes_on_the_results": {"notes": ["Every transition is moved up by 0.36 eV, which makes the least direct gap 1.70 eV, as in HSE06. The band gap in HSE06 is 1.59 eV, and without phonons nothing is absorbed between the two.", "The transition across r²SCAN's least direct gap, at a point near k = (0.34, 0, 0), is forbidden or nearly so: its Kane energy 2|p|²/m is under 0.01 eV. The first transition at that point whose mean Kane energy is 1 eV or more lies 1.44 eV higher.", "Some polarisation reaches 1 per μm at 1.80 eV, and at 2.12 eV all of them do, a spread of 0.32 eV. By axis, it is first reached at 1.80 eV along a, 1.81 eV along b and 2.12 eV along c.", "Up to 9 eV, the mean ε₂, smoothed by 0.1 eV, has a peak of 16 at 4.2 eV.", "Light of 589 nm lies above the direct gap, so the index there is the real part of a complex one, which we haven't tested and which can change fast with the wavelength. The mean index rises by 0.3455 from 656 to 486 nm, for an Abbe number of 8.0, which doesn't count, since the crystal absorbs at or near those wavelengths.", "Sunlight (AM1.5G) offers 25.7 mA/cm² above the band gap of 1.59 eV, of which a film 500 nm thick on a mirror, with no reflection at its front, absorbs 18.9 by direct transitions. With only the radiative loss of a perfect absorber with that gap, a film's efficiency would be 22.4%.", "Spin–orbit coupling, which is left out, narrows the band gap by 0.05 eV, but hardly changes the least direct one."]}, "run_times": {"this_property": ["HSE06 single point with band energies (20 atoms, 32 k-points, bands at 8 k-points): 38 s on 32 vCPUs (AMD EPYC).", "r²SCAN single point with independent-particle optics (20 atoms, 36 k-points, 18-point k-mesh for the optics, 224 bands, k·p interpolation between the k-points): 2.3 min on 4 vCPUs (AMD EPYC).", "r²SCAN single point with independent-particle optics (20 atoms, 36 k-points, 1 k-point for the optics, 78 empty bands): 40 s on 4 vCPUs (AMD EPYC).", "Together these used 32 vCPU-minutes."]}}